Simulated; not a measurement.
{"formula": "NaErO2", "space_group": "C2/c", "property": "point defect", "of": {"defect": "interstitial H"}, "method": {"name": "HSE06 supercell at one k-point, with the atoms held where r²SCAN left them after a search in PBEsol, and corrected for its size", "program": "VASP 6.6.1, with our DFT code for the band gap and the permittivities, and pydefect 0.10.1 for the correction", "known_error": "Hydrogen's levels were 0.09 eV from measured ones on average in eight semiconductors, though in wide gaps it came out deep where a shallow state is also seen."}, "notes": ["Charges from +1 to −1 were calculated, in a supercell of 64 atoms whose images lie 9.8 Å apart. There, at one mean-value k-point, away from Γ, VASP relaxed twelve defect structures with PBEsol, and then, with r²SCAN, the best at each charge that the defect held. A relaxation stops, often at its first step in the second functional, once it is predicted to gain under 4 meV more in the first or 8 meV in the second, and that gain is counted. One that runs out of steps may have up to 50 meV left. The size correction (after Kumagai and Oba) uses a static permittivity of 10.8 to 19.1 by axis.", "Only its likeliest places were calculated, so a lower one may have been missed. Only the nearest neighbours are listed, so longer bonds may be left out.", "The remaining notes are on the crystal's structure and ground state.", "Er is calculated as trivalent, with its 4f electrons held in the core, so their moment and levels are left out. Its PAW file is pslibrary's, regenerated with an added f projector that was set by agreement with VASP.", "The gap in r²SCAN is usually too narrow, but the 4f levels that are left out, above all Pr's and Tb's, can really lie inside a wide gap, and make the real one narrower still."], "caution": "Some of these results are doubtful; see the notes after them.", "values": {"host_band_gap_eV": 5.87, "stable_charges": [1, -1], "transition_levels": [{"charges": "+1/-1", "above_valence_band_eV": 4.12, "below_conduction_band_eV": 1.75}]}, "structure": {"cell": {"a": 6.565, "b": 13.037, "c": 5.847, "beta": 122.92}, "sites": [["Na", "4e", 0, 0.0557, 0.25], ["Na", "4e", 0, 0.8198, 0.25], ["Er", "4e", 0, 0.3067, 0.25], ["Er", "4e", 0, 0.5672, 0.25], ["O", "8f", 0.2056, 0.4365, 0.2082], ["O", "8f", 0.2296, 0.3119, 0.7099]], "relaxed_in": "r²SCAN", "starting_structure": "a measured one from the Crystallography Open Database"}, "ground_state": {"method": "r²SCAN", "program": "our DFT code", "energy_above_hull_meV_per_atom": 0, "magnetic_order_without_4f_moments": "none"}, "notes_on_the_results": {"notes": ["VASP then ran HSE06 on three of the defect's structures and on the perfect cell, with the atoms held. Those are the states that were stable in r²SCAN or might become so, and the hybrid hasn't tested any other charge. The valence-band top is the perfect cell's highest level, moved by r²SCAN's step from its k-point to the true top, and the gap of 5.9 eV is HSE06's by our DFT code. The 4f electrons of Er are held in the core, so any band edge, level or trapping that they would bring is left out.", "As the Fermi level rises through the gap, the defect's charge goes from +1 to −1. (+1/−1) lies 4.12 eV above the valence-band top and 1.75 eV below the conduction-band bottom. It takes more than one electron at once (negative U), and there the charge 0 lies 1.16 eV higher.", "Counting from the valence-band top, the study from r²SCAN's energies, in the same gap, has (+1/−1) at 4.04 eV.", "At a charge of +1, it has 1 O at 0.96 Å. At a charge of −1, it has 1 Er at 1.93 Å and 3 Na at 1.98 to 2.05 Å.", "HSE06 often makes so wide a gap too narrow, by a few tenths of an eV or, in the widest, by over 2 eV, so levels may lie further from one edge or both than is given, and one just inside the true gap may be missed."]}, "run_times": {"this_property": ["Our DFT code, r²SCAN single point (16 atoms, 48 k-points): 14 s on 4 vCPUs (AMD EPYC).", "Our DFT code, HSE06 single point with band energies (16 atoms, 36 k-points, bands at 2 k-points): 74 s on 16 vCPUs (AMD EPYC).", "Our DFT code, r²SCAN single point with band energies (16 atoms, 90 k-points, bands at 4 k-points): 19 s on 4 vCPUs (AMD EPYC).", "Our DFT code, r²SCAN DFPT Γ-point phonons, permittivity and Born charges with their ground state (16 atoms, 48 k-points, 576-point k-mesh for the field's response in a reduced basis): 6.7 min on 16 vCPUs (AMD EPYC).", "pydefect, finite-size charge corrections, 14 runs: 2 s each on 4 vCPUs, summing to 28 s.", "Its runs, timed or not, include those on the perfect crystal, and the semilocal search for the defect's structures."]}}